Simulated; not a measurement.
{"formula": "La2MgO4", "space_group": "Cmce", "property": "relaxed structure and formation energy", "method": {"name": "r²SCAN", "program": "dft", "known_error": "On oxides and halides in our tests, it missed measured formation enthalpies by 0.07 eV per atom and volumes by 1% on average. Its competing phases and elements may have used one too. Put on one zero, their energies agreed within 0.13 meV per atom in nine of ten, but about one magnetic run in fifty ended in another state."}, "notes": ["The hull is built from a list of measured and predicted phases of these elements, in the same method. Most of those were relaxed by a learned potential and then loosely by DFT, which in a few left the potential's cell as it was.", "A label such as O1 counts that element's sites, in the structure's order.", "The formation energy is relative to double hcp La, hcp Mg and O₂ molecules.", "The relaxed crystal is itself among the listed phases, one from the Materials Project.", "The gap in r²SCAN is typically 20 to 30% too narrow, by our tests."], "caution": "Some of these results are doubtful; see the notes after them.", "values": {"formation_energy_eV_per_atom": -3.445, "energy_above_hull_meV_per_atom": 35, "cohesive_energy_eV_per_atom": 6.44, "band_gap_eV": 3.63, "gap_is_direct": true, "least_direct_gap_eV": 3.63, "density_g_per_cm3": 6.32, "volume_Å3_per_atom": 13.74, "magnetic_order": "none", "dimensions_of_bonding": 3, "is_polar": false, "nearest_neighbours_Å": {"Mg–O": 1.97, "La–O": 2.34}, "neighbours": {"La": "9 O (8 at 2.34 to 2.81 and 1 at 3.21 Å)", "Mg": "6 O (4 at 1.97 and 2 at 2.24 Å) [MgO₆ octahedron, uneven bonds]", "O1": "2 Mg at 1.97 Å (170° apart) and 4 La (2 at 2.53 and 2 at 2.69 Å)", "O2": "1 Mg at 2.24 Å and 5 La (2 at 2.34 to 2.48, 2 at 2.81 and 1 at 3.21 Å)"}, "shortest_distances_of_other_pairs_Å": {"La–Mg": 3.23, "La–La": 3.43, "Mg–Mg": 3.93}, "lowest_mixture_of_other_formulas": [{"formula": "La2O3", "space_group": "P-3m1", "share_of_atoms": 0.714, "formation_energy_eV_per_atom": -3.683, "structure_is_from": "the Materials Project"}, {"formula": "MgO", "space_group": "Fm-3m", "share_of_atoms": 0.286, "formation_energy_eV_per_atom": -2.973, "structure_is_from": "the Materials Project"}], "energy_above_that_mixture_meV_per_atom": 35}, "structure": {"cell": {"a": 5.51, "b": 12.469, "c": 5.601}, "sites": [["La", "8f", 0, 0.1375, 0.4891], ["Mg", "4a", 0, 0, 0], ["O", "8e", 0.25, 0.4861, 0.25], ["O", "8f", 0, 0.1776, 0.0559]], "relaxed_in": "r²SCAN", "before_relaxation": {"source": "a calculated one from the Alexandria database", "space_group": "Cmce", "cell": {"a": 5.556, "b": 12.456, "c": 5.694}, "sites": [["La", "8f", 0, 0.1381, 0.487], ["Mg", "4a", 0, 0, 0], ["O", "8e", 0.25, 0.4822, 0.25], ["O", "8f", 0, 0.179, 0.0684]]}}, "notes_on_the_results": {"notes": ["A learned potential took the relaxation's first steps, and DFT finished it. Its relaxation looked for no distortion of lower symmetry, except any that an order of spins or orbitals brings. A separate calculation of its harmonic phonons, in the same method, gave an imaginary mode. That may mean that the crystal would distort at 0 K. These values are for the structure as given.", "Through its 9 O, La shares faces with 5 La and 4 Mg, edges with 4 La, and corners with 8 La and 1 Mg. Through its 6 O, Mg shares faces with 8 La, and corners with 2 La and 4 Mg (Mg–O–Mg 170°).", "Another structure of this formula, one from the Materials Project in space group I4/mmm, lies 7 meV per atom above the crystal.", "No moments survive from a start with parallel spins.", "The band gap is direct, at the zone-boundary point k = (0, 1, 0). Here k is in the reciprocal axes of the conventional cell."]}, "run_times": {"relaxation_and_ground_state": ["The learned potential PET-MAD, first guess at the structure, which DFT may not use (14 atoms): 9 s on 4 vCPUs (AMD EPYC).", "r²SCAN single point, 2 runs (14 atoms): 16 s (200 k-points) and 19 s (48 k-points, spin-polarised) on 4 vCPUs (Intel Xeon).", "r²SCAN relaxation (14 atoms, 48 k-points, 6 steps): 14 s on 4 vCPUs (Intel Xeon 6975P-C).", "r²SCAN single point with band energies, 2 runs (14 atoms, 48 k-points): 5 s (bands at 4 k-points) and 17 s (bands at 62 k-points) on 4 vCPUs.", "Together these used 5.3 vCPU-minutes."]}}